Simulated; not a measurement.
{"formula": "Ba3GeSe4", "space_group": "Pm", "property": "orbital make-up of the electronic states", "method": {"name": "r²SCAN+rVV10, with Löwdin's projections of the states", "program": "our DFT code", "known_error": "In our tests on 61 crystals, our DFT code and VASP agreed within 0.05 eV on a centre and 1 point on a share nine times in ten, but another choice of orbitals often changes a share by 10 to 60% of itself, and typically moves a centre by 0.1 eV, or by 0.3 for an early metal's d and 0.7 for a metal's p."}, "notes": ["Our DFT code projects the states on free atoms' orbitals, made orthogonal by Löwdin's method, and our own script averages over energy, so counts and shares are approximate.", "A shell's centre is the mean energy of the middle 80% of its filled states, over all its element's atoms, and its marks are the means around their 10% and 90% points. Its count includes its share of the bonds, so a formally empty shell has one too.", "Energies are from the valence-band top, and states are counted down to −17 eV. A shell may have gaps between its marks, so its centre is a mean and needn't be a level. Weight in a distant band can pull a mark far out, and the centre too.", "The shares of the highest filled and the lowest empty state are means over any states that are degenerate with them. Those within 0.3 eV can differ, since a flatter band nearby can outweigh that state.", "The rest of the states lies in shells that aren't named, such as most elements' outer s, or in no orbital, as between the atoms. Most metals' empty p shells aren't projected on, so their neighbours' counts and shares take in part of that weight.", "The empty d shell of Ba is projected on for the shares, and not for the counts.", "The d shell of Ba is wide enough to take in part of the neighbours' states, so its weight in the filled states can be too high.", "These states are calculated without spin–orbit coupling, which would split Ba 5p and Se 4p.", "The remaining notes are on the crystal's structure and ground state.", "The gap in r²SCAN+rVV10 is typically 20 to 30% too narrow, by our tests."], "values": {"filled_shells": {"Ba 5p": {"electrons_per_atom": 6.0, "centre_eV": -12.21, "lower_mark_eV": -13.0, "upper_mark_eV": -11.2}, "Ge 4s": {"electrons_per_atom": 1.8, "centre_eV": -6.87, "lower_mark_eV": -10.5, "upper_mark_eV": -1.0}, "Ge 4p": {"electrons_per_atom": 2.1, "centre_eV": null, "lower_mark_eV": null, "upper_mark_eV": -0.7}, "Se 4p": {"electrons_per_atom": 5.2, "centre_eV": -1.4, "lower_mark_eV": -3.5, "upper_mark_eV": -0.3}}, "shares_within_0.3_eV_of_the_valence_band_top_percent": {"Se 4p": 83, "Ba 5d": 8, "Ge 4p": 3, "Ge 4s": 2, "the rest": 4}, "shares_within_0.3_eV_of_the_conduction_band_bottom_percent": {"Ge 4p": 68, "Se 4p": 18, "Ba 5d": 6, "Ge 4s": 1, "the rest": 8}, "shares_of_the_highest_filled_state_percent": {"Se 4p": 92, "Ba 5d": 4, "the rest": 3}, "shares_of_the_lowest_empty_state_percent": {"Ge 4p": 68, "Se 4p": 17, "Ba 5d": 6, "the rest": 8}}, "structure": {"cell": {"a": 4.621, "b": 4.576, "c": 12.586, "beta": 95.28}, "sites": [["Ba", "1a", 0, 0, 0], ["Ba", "1a", 0.1408, 0, 0.546], ["Ba", "1b", 0.5699, 0.5, 0.2705], ["Ge", "1b", 0.4637, 0.5, 0.7827], ["Se", "1a", 0.0655, 0, 0.2566], ["Se", "1a", 0.7411, 0, 0.7574], ["Se", "1b", 0.5001, 0.5, 0.9887], ["Se", "1b", 0.6296, 0.5, 0.5172]], "relaxed_in": "r²SCAN+rVV10", "starting_structure": "a calculated one from the Open Quantum Materials Database"}, "ground_state": {"method": "r²SCAN+rVV10", "program": "our DFT code", "energy_above_hull_meV_per_atom": 123, "magnetic_order": "none"}, "notes_on_the_results": {"notes": ["Part of Ge 4p lies far down, among the s bands, which pull its lower mark down to −10.3 eV, and can pull its centre too, which comes out at −3.09 eV, so neither is given as a value.", "The highest energy at which Ba 5p holds most of the states is −11.61 eV, with no empty range between that and the next filled states."]}, "run_times": {"this_property": ["Our DFT code, r²SCAN+rVV10 single point with density of states, 2 runs (8 atoms, 108 k-points, 720-point k-mesh for the density of states): 44 to 74 s each on 16 vCPUs.", "Of these, the runs added for the analysis of the shells (methods run: r²SCAN+rVV10) used 12 vCPU-minutes.", "Of these, the runs added for the analysis of the band edges (methods run: r²SCAN+rVV10) used 20 vCPU-minutes.", "A calculation may also rest on runs that weren't added for it."]}}